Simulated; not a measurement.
{"formula": "BaNpCl6", "space_group": "R-3", "property": "relaxed structure and formation energy", "method": {"name": "r²SCAN+U (U = 1 eV on Np)", "program": "dft", "known_error": "On 18 oxides and halides of Np and Pu in our tests, each left out of the fit of its elements' energies, it missed measured formation enthalpies by 0.04 eV per atom on average, but, partly against estimated enthalpies, it put some halides 0.05 to 0.27 too low."}, "notes": ["A learned potential took the relaxation's first steps, and DFT finished it. No distortion of lower symmetry was looked for, except any that an order of spins or orbitals brings, so the crystal may be unstable against one.", "The values with spin–orbit coupling rest on a further run, with no atom moved and the spins started along c. All the others leave it out.", "The hull is built from a list of measured and predicted phases of these elements, in the same method. Most of those were relaxed by a learned potential and then loosely by DFT, which in a few left the potential's cell as it was.", "The energies of the metals with a U, and of O₂, F₂ and Cl₂, each have a shift that is fitted to measured formation enthalpies.", "In our tests on halides, partly against estimated enthalpies, the method favoured trivalent Np too much, by up to 0.25 eV per atom, which bears on the energy above the hull.", "The formation energy is relative to bcc Ba, Np's fitted energy and Cl₂'s fitted energy.", "Our list of phases has no other structure of this formula, so none was compared.", "The moments on neptunium are the spins alone, without the orbital moment, which opposes the spin and is usually as large or larger. The real moments on neptunium, and their order, may be quite different, or they may vanish.", "Neptunium has no stable isotope, so this crystal is radioactive.", "The formation energy isn't corrected for spin–orbit coupling.", "In our tests on NpO₂ and PuO₂, the gap in r²SCAN+U was 0.9 to 1.4 eV too narrow (against the measured gaps in McCleskey et al., J. Appl. Phys. 113, 013515, 2013).", "With spin–orbit coupling a gap in r²SCAN+U is usually too narrow, so it needn't be nearer the real one than the gap without.", "r²SCAN+U can choose the wrong magnetic order, or give one to a crystal that really has none."], "caution": "Some of these results are doubtful; see the notes after them.", "values": {"formation_energy_eV_per_atom": -2.383, "energy_above_hull_meV_per_atom": 2, "band_gap_eV": 2.38, "gap_is_direct": false, "least_direct_gap_eV": 2.47, "density_g_per_cm3": 3.64, "volume_Å3_per_atom": 33.47, "magnetic_order": "ferromagnetic", "kind_of_order_is_decided_in_this_method": false, "net_moment_μB_per_formula_unit": 3.0, "band_gap_with_spin_orbit_eV": 2.23, "dimensions_of_bonding": 3, "is_polar": false, "nearest_neighbours_Å": {"Np–Cl": 2.62, "Ba–Cl": 3.1}, "neighbours": {"Ba": "6 Cl at 3.10 Å [BaCl₆ octahedron]", "Np": "6 Cl at 2.62 Å [NpCl₆ octahedron]", "Cl": "1 Np at 2.62 Å and 1 Ba at 3.10 Å"}, "lowest_mixture_of_other_formulas": [{"formula": "NpCl4", "space_group": "C2/m", "share_of_atoms": 0.625, "formation_energy_eV_per_atom": -2.055, "structure_is_by_analogy": true}, {"formula": "BaCl2", "space_group": "Fm-3m", "share_of_atoms": 0.375, "formation_energy_eV_per_atom": -2.935, "structure_is_from": "the Materials Project"}], "energy_above_that_mixture_meV_per_atom": 2}, "structure": {"cell": {"a": 6.878, "c": 19.607}, "sites": [["Ba", "3a", 0, 0, 0], ["Np", "3b", 0, 0, 0.5], ["Cl", "18f", 0.0342, 0.3262, 0.4228]], "relaxed_in": "r²SCAN+U (U = 1 eV on Np)", "before_relaxation": {"source": "a calculated one from the Alexandria database", "space_group": "R-3", "cell": {"a": 7.078, "c": 19.754}, "sites": [["Ba", "3a", 0, 0, 0], ["Np", "3b", 0, 0, 0.5], ["Cl", "18f", 0.0175, 0.3102, 0.4233]]}}, "notes_on_the_results": {"notes": ["The lowest orders that were compared lie within 1 meV per magnetic atom of each other, so in this method the crystal would order only below about 10 K, if at all, unless other pairs of spins couple more strongly.", "Through its 6 Cl, Ba shares corners with 6 Np. Through its 6 Cl, Np shares corners with 6 Ba.", "The NpCl₄ in the mixture lies 8 meV per atom below a measured form, which is in space group I4_1/amd (COD 4031207).", "The BaCl₂ in the mixture lies 4 meV per atom below its usual form, which is in space group Pnma (COD 1528836).", "The magnetic order is undecided, since the lowest states are too close to rank with confidence.", "The gap depends on the order: in r²SCAN+U and on the same k-points, another state, with opposed spins and no net moment, has a gap that is 0.05 eV wider.", "Occupations of the f shells' natural orbitals, out of 1 for each spin, with U = 1 eV on Np: Np, majority 1.00 × 3, 0.15 × 2, 0.14, 0.00 and minority 0.10 × 2, 0.09, 0.03 × 3, 0.00. These 5f orbitals are found without spin–orbit coupling, which would mix them, so the real states are combinations of them.", "The electrons with a U may settle in several states, and this is the lowest that a search found in this cell.", "The band gap is indirect, from Γ to the zone-boundary point k = (0, 0, 1.5). Both edges of the gap belong to the majority spin. The least direct gap within one spin lies at Γ. Here k is in the reciprocal axes of the conventional cell."]}, "run_times": {"relaxation_and_ground_state": ["The learned potential PET-OMat, first guess at the structure, which DFT may not use (8 atoms): 7 s on 4 vCPUs (AMD EPYC).", "r²SCAN+U single point, 8 runs: from 13 s (8 atoms, 25 k-points, spin-polarised, light settings) to 59 s (8 atoms, 50 k-points, spin-polarised) on 4 vCPUs (Intel Xeon), summing to 3.9 min.", "r²SCAN+U single point, 5 runs (spin-polarised): from 25 s (16 atoms, 32 k-points, light settings) to 88 s (16 atoms, 100 k-points) on 16 vCPUs (Intel Xeon), summing to 3.3 min.", "r²SCAN+U search for the lowest filling of the orbitals, 2 runs (8 atoms, spin-polarised, light settings): 14 s (16 k-points) and 18 s (2×2×2 k-mesh) on 4 vCPUs (Intel Xeon).", "r²SCAN+U relaxation (8 atoms, 50 k-points, spin-polarised, 7 steps): 57 s on 16 vCPUs (Intel Xeon).", "r²SCAN+U single point with band energies, 2 runs (8 atoms, 200 k-points, spin-polarised): 27 s (bands at 13 k-points) and 34 s (bands at 41 k-points) on 16 vCPUs (Intel Xeon).", "r²SCAN+U single point with band energies (8 atoms, 25 k-points, bands at 14 k-points, spin-polarised): 33 s on 4 vCPUs (Intel Xeon).", "r²SCAN+U+SOC single point with band energies, 2 runs (8 atoms, 25 k-points): 34 s (bands at 14 k-points) and 69 s (with a search for the band edges over many further k-points) on 16 vCPUs.", "Together these used 2.2 vCPU-hours."]}}